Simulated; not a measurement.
{"formula": "Ca2C2At", "space_group": "C2/c", "property": "optical response and colour of a metal", "method": {"name": "r²SCAN", "program": "dft", "known_error": "In our tests on 21 metals, its reflectance near 633 nm missed the measured one by 4 percentage points in the median, but by 19 to 28 in copper, TiN and AuAl₂, and in an earlier test by 38 in VN."}, "notes": ["The spectrum is that of independent particles, without local fields or spin–orbit coupling. The free electrons' damping isn't calculated, but taken as 0.1 eV. The transitions between bands are smeared by 0.1 eV, and their lifetimes, which would smooth peaks and dips, are left out.", "A reflectance is a flat surface's at normal incidence, and the colour is that of its mirror reflection in daylight. They and ε are means over polarisations. The film is free-standing and has that mean ε, and the sunlight is AM1.5G. The sphere is far smaller than the wavelength, and a value for a range is a mean over photon energy. The dip is the lowest clear local minimum from 390 to 750 nm, and its place is only rough.", "The lowest plasmon is taken as the first energy at which ε₁ rises through zero with an ε₂ under 2, or under 5 if that zero is sharp. The strongest peak of energy loss can lie far higher.", "The remaining notes are on the crystal's structure and ground state.", "Nearly all the compounds of At from which the hull is built are copies of like elements' compounds, so a missing competing phase is likelier than usual.", "Spin–orbit coupling, left out unless a result names it, is strong in At. In our r²SCAN tests it raised four astatides' formation energies by 0.2 eV per At atom, lowered KAtF₄'s by as much, and narrowed the astatides' gaps by up to 0.9 eV."], "values": {"unscreened_plasma_energy_of_free_electrons_eV": 2.17, "least_unscreened_plasma_energy_over_polarisations_eV": 1.53, "polarisation_of_plasmon_and_onset": "in the direction in which the crystal conducts best", "lowest_plasmon_eV": 1.81, "interband_onset_eV": null, "width_of_clear_window_above_plasmon_eV": 0.17, "reflectance_percent": {"450 nm": 13, "550 nm": 14, "633 nm": 11, "650 nm": 11}, "permittivity_at_633_nm": {"ε1": 3.3, "ε2": 1.4}, "dip_in_reflectance": {"wavelength_nm": 650, "reflectance_percent": 11}, "interband_ε2": {"0.5 eV": 0.82, "0.75 eV": 2.8, "1 eV": 8.0, "1.25 eV": 3.4, "1.5 eV": 2.0, "2 eV": 1.4, "3 eV": 1.6, "5 eV": 3.6}, "colour_CIELAB": {"L*": 43, "a*": -2, "b*": 1, "C*": 3}, "sunlight_absorbed_by_an_opaque_piece_percent": 76, "daylight_through_a_10_nm_film_percent": 80, "width_of_hyperbolic_range_eV": 0.41, "absorption_of_a_small_sphere_in_water_um2_per_um3": {"400 to 700 nm": 8.7, "700 to 1350 nm": 14}, "mean_interband_ε2_from_800_to_2500_nm": 3.7}, "structure": {"cell": {"a": 15.301, "b": 4.309, "c": 7.256, "beta": 101.88}, "sites": [["Ca", "8f", 0.162, 0.179, 0.142], ["C", "8f", 0.2305, 0.3612, 0.5349], ["At", "4e", 0, 0.7276, 0.25]], "relaxed_in": "r²SCAN", "starting_structure": "a guess, made by putting other elements into another crystal's structure, with its cell estimated from like compounds, by learned potentials and a fit to DFT's volumes"}, "ground_state": {"method": "r²SCAN", "program": "dft", "energy_above_hull_meV_per_atom": 63, "magnetic_order": "none"}, "notes_on_the_results": {"notes": ["The free electrons' plasma energy is 2.17 eV (2.5 along b, 2.3 along c and 1.5 perpendicular to the bc plane). The plasmon is given for light polarised in the direction in which the crystal conducts best. That polarisation's ε₁ first rises through zero at 0.70 eV, but with an ε₂ of 5.6 that is too damped to count as a plasmon. The lowest zero that is sharp, or has little loss, is the plasmon at 1.81 eV.", "Up to 8 eV, the mean ε₂ of the transitions between bands has local peaks of 8.4 at 1.0 eV, 2.1 at 2.3 eV, 2.1 at 3.5 eV and 6.2 at 6.3 eV. For light polarised in the direction in which the crystal conducts best, the ε₂ of the transitions between bands is already over 1 at 0.3 eV, the lowest energy that is looked at, so no onset is given. But it falls under 1 higher up. Counting only energies below 5 eV, it stays there longest from 3.01 eV, and that stretch ends at 4.27 eV. It stays under 1 from the plasmon up to 1.98 eV, which is a clear window of 0.17 eV.", "At 633 nm, by axis, ε is 1.3 + 1.0i along b, 2.8 + 1.9i nearly perpendicular to the ab plane and 5.9 + 1.3i at 5° from a. Depending on the polarisation, the reflectance runs from 4 to 18%, a contrast of 14 points.", "Between 0.5 and 5 eV, a small sphere of it in water absorbs with its most prominent peak at 1.56 eV, where its cross-section for each volume is 28 μm² per μm³ and ε is −2.8 + 2.1i for the polarisation that absorbs most. The sphere's plasmon needs ε₁ near −3.5 and a small ε₂.", "From 1.27 eV to 1.68 eV the crystal is hyperbolic: ε₁ is negative for one polarisation and positive for another, and in both larger in size than ε₂. The loss matters least at 1.56 eV, where ε is −2.8 + 2.1i along b and 4.9 + 1.3i nearly perpendicular to the bc plane. Its lower end is set by the negative ε₁, and just beyond it ε is −6.6 + 6.6i along b. Its upper end is set by the negative ε₁, and just beyond it ε is −1.2 + 1.3i along b."]}, "run_times": {"this_property": ["r²SCAN single point with independent-particle optics (10 atoms, 240 k-points, 86 empty bands, k·p interpolation between the k-points): 94 min on 4 vCPUs (Intel Xeon)."]}}